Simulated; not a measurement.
{"formula": "Sr3ThS7", "space_group": "Imm2", "property": "refractive index and optical absorption", "method": {"name": "r²SCAN+rVV10 by independent particles, moved to HSE06's gap, without excitons, local fields, phonons or spin–orbit coupling", "program": "dft", "known_error": "In our tests on 54 crystals with direct gaps over 1.2 eV, it missed the refractive index measured below the gap by 3% on average, while Abbe numbers were about a quarter too high, and absorption near the edge was often only half the measured."}, "notes": ["Local fields, which are strong in a molecule or a molecular ion, would lower the index most along its bonds, and can halve the birefringence.", "The onsets share the error of HSE06's gap. In our tests on 150 semiconductors to which it gave 1 to 4 eV, HSE06 missed the measured gap by 0.3 eV on average, and was up to about 1 eV too narrow in ionic ones.", "Coordinates of k are in the reciprocal axes of the conventional cell.", "The remaining notes are on the crystal's structure and ground state.", "The gap in r²SCAN+rVV10 is typically 20 to 30% too narrow, by our tests."], "structure": {"cell": {"a": 5.477, "b": 11.603, "c": 8.853}, "sites": [["Sr", "2a", 0, 0, 0], ["Sr", "4d", 0, 0.2625, 0.2959], ["Th", "2b", 0, 0.5, 0.9072], ["S", "2a", 0, 0, 0.3404], ["S", "4c", 0.3083, 0, 0.7114], ["S", "4d", 0, 0.2616, 0.9508], ["S", "4d", 0, 0.4097, 0.6006]], "relaxed_in": "r²SCAN+rVV10", "starting_structure": "a calculated one, made by putting other elements into a structure from the Materials Project or the Crystallography Open Database and relaxing it with the learned potential PET-OMat"}, "values": {"refractive_index_at_long_wavelengths": 2.26, "electronic_permittivity": 5.09, "refractive_index_at_589_nm": 2.35, "refractive_index_at_589_nm_by_polarisation": {"along a": 2.38, "along b": 2.39, "along c": 2.29}, "birefringence_at_long_wavelengths": 0.091, "birefringence_at_589_nm": 0.101, "abbe_number": null, "onset_of_direct_absorption_at_1_per_μm_eV": 3.42, "onset_above_band_gap_eV": 0.88, "onset_of_direct_absorption_at_10_per_μm_eV": 4.14, "direct_absorption_at_589_nm_per_μm": 0, "efficiency_of_an_ideal_solar_cell_0.5_μm_thick_by_direct_absorption_percent": 1.5}, "ground_state": {"method": "r²SCAN+rVV10", "program": "dft", "energy_above_hull_meV_per_atom": 13, "magnetic_order": "none"}, "notes_on_the_results": {"notes": ["Every transition is moved up by 0.78 eV, which makes the least direct gap 2.56 eV, as in HSE06. That is also its band gap, to within 0.02 eV.", "The transition across r²SCAN+rVV10's least direct gap, at a point near k = (0.5, 0, 0), is forbidden or nearly so: its Kane energy 2|p|²/m is under 0.01 eV. The first transition at that point whose mean Kane energy is 1 eV or more lies 2.61 eV higher.", "Direct absorption that is under 1 per μm, but can still matter in a thick piece, begins at the least direct gap of 2.56 eV.", "Some polarisation reaches 1 per μm at 3.36 eV, and at 3.65 eV all of them do, a spread of 0.29 eV. By axis, it is first reached at 3.61 eV along a, 3.65 eV along b and 3.36 eV along c.", "Up to 10 eV, the mean ε₂, smoothed by 0.1 eV, has peaks of 6.6 at 5.4 eV and 9.0 at 8.1 eV.", "The mean index rises by 0.0795 from 656 to 486 nm, for an Abbe number of 17.0, which doesn't count, since the crystal absorbs at or near those wavelengths.", "Sunlight (AM1.5G) offers 5.7 mA/cm² above the band gap of 2.54 eV, of which a film 500 nm thick on a mirror, with no reflection at its front, absorbs 0.7. With only the radiative loss of a perfect absorber with that gap, a film's efficiency would be 1.5%."]}, "run_times": {"this_property": ["HSE06 single point with band energies (11 atoms, 45 k-points, bands at 8 k-points): 61 s on 16 vCPUs (Intel Xeon).", "r²SCAN+rVV10 single point with independent-particle optics (11 atoms, 72 k-points, 36-point k-mesh for the optics, 121 bands, k·p interpolation between the k-points): 96 s on 4 vCPUs (Intel Xeon).", "r²SCAN+rVV10 single point with independent-particle optics (11 atoms, 72 k-points, 1 k-point for the optics, 47 empty bands): 47 s on 4 vCPUs (Intel Xeon).", "Together these used 26 vCPU-minutes."]}}